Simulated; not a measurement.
{"formula": "AsPO4", "space_group": "Pnma", "property": "phonon spectrum", "method": {"name": "harmonic phonons by finite displacements in r²SCAN+rVV10", "program": "Our DFT code for the forces and phonopy 4.13 for the interpolation, with our own scripts for the force constants and sums", "known_error": "In our tests of r²SCAN on insulators without moments, the highest optical frequency at Γ, without any longitudinal shift, was typically 1.3% from the measured one (91 crystals) and the entropy at 298 K 1.2% (62), with nine in ten within about 6 and 4%, but one soft polar mode was 30% too low."}, "notes": ["The force constants are from frozen waves at 10 distinct wavevectors, on a superlattice that is at least 16 Å across.", "The LO–TO splitting is from Born charges and ε∞ found by perturbation theory in our DFT code with r²SCAN.", "The optical frequencies at Γ are without the shift of the longitudinal modes.", "The sums over the modes are given whether or not the crystal survives to each temperature, and leave out anharmonicity and thermal expansion.", "An instability between the calculated wavevectors could be missed, as could a weak one to a uniform strain.", "The Debye temperature is that of a Debye spectrum with the same mean frequency, and can lie far from the usual one, which rests on the sound waves.", "The dispersion's lines are in the reciprocal axes of the conventional cell, and run from Γ up to the wave that doubles the primitive cell. A point with * is interpolated, which is least sure for the lowest branches, and can make a real mode imaginary. At ζ = 0 the longitudinal modes have their shift for that direction.", "Wavevectors q are in the reciprocal axes of the conventional cell.", "The remaining notes are on the crystal's structure and ground state.", "The gap in r²SCAN+rVV10 is typically 20 to 30% too narrow, by our tests."], "values": {"has_imaginary_modes": false, "highest_frequency_cm-1": 1268, "optical_frequencies_at_gamma_cm-1": [61, 66, 68, 72, 108, 115, 119, 133, 136, 145, 147, 152, 164, 165, 167, 197, 210, 211, 225, 232, 243, 253, 257, 273, 280, 284, 305, 309, 331, 377, 386, 405, 418, 440, 441, 442, 442, 452, 458, 460, 477, 562, 562, 574, 576, 580, 580, 583, 600, 671, 693, 695, 730, 898, 898, 904, 905, 907, 913, 956, 968, 1009, 1012, 1038, 1042, 1195, 1203, 1223, 1261], "highest_longitudinal_frequency_at_gamma_cm-1": 1268, "frequencies_at_zone_boundary_cm-1": {"q = (1/2, 0, 0)": [39, 39, 50, 50, 72, 72, 74, 74, 121, 121, 139, 139, 147, 147, 153, 153, 167, 167, 207, 207, 213, 213, 240, 240, 250, 250, 280, 280, 298, 298, 320, 320, 383, 383, 423, 423, 445, 445, 447, 447, 448, 448, 472, 472, 560, 560, 576, 576, 579, 579, 592, 592, 685, 685, 722, 722, 899, 899, 904, 904, 910, 910, 976, 976, 1011, 1011, 1039, 1039, 1214, 1214, 1263, 1263], "q = (1/2, 0, 1/2)": [44, 44, 63, 63, 72, 72, 83, 83, 125, 125, 135, 135, 137, 137, 141, 141, 178, 178, 200, 200, 210, 210, 242, 242, 268, 268, 288, 288, 302, 302, 313, 313, 395, 395, 395, 395, 440, 440, 444, 444, 457, 457, 463, 463, 574, 574, 575, 575, 583, 583, 587, 587, 700, 700, 706, 706, 906, 906, 908, 908, 946, 946, 954, 954, 1025, 1025, 1029, 1029, 1218, 1218, 1239, 1239], "q = (0, 0, 1/2)": [52, 52, 54, 54, 65, 65, 98, 98, 123, 123, 132, 132, 135, 135, 138, 138, 179, 179, 201, 201, 210, 210, 246, 246, 268, 268, 286, 286, 296, 296, 317, 317, 392, 392, 410, 410, 431, 431, 446, 446, 456, 456, 463, 463, 569, 569, 578, 578, 586, 586, 591, 591, 681, 681, 715, 715, 905, 905, 909, 909, 931, 931, 982, 982, 1021, 1021, 1045, 1045, 1202, 1202, 1240, 1240], "q = (0, 1/2, 1/2)": [52, 52, 90, 90, 95, 95, 108, 108, 139, 139, 156, 156, 161, 161, 179, 179, 202, 202, 223, 223, 242, 242, 242, 242, 257, 257, 272, 272, 315, 315, 321, 321, 383, 383, 384, 384, 403, 403, 405, 405, 496, 496, 504, 504, 574, 574, 586, 586, 595, 595, 638, 638, 668, 668, 680, 680, 900, 900, 902, 902, 963, 963, 976, 976, 1032, 1032, 1079, 1079, 1203, 1203, 1211, 1211], "q = (0, 1/2, 0)": [68, 68, 98, 98, 110, 110, 111, 111, 123, 123, 134, 134, 173, 173, 189, 189, 190, 190, 222, 222, 231, 231, 244, 244, 260, 260, 278, 278, 319, 319, 322, 322, 383, 383, 385, 385, 402, 402, 403, 403, 499, 499, 514, 514, 566, 566, 578, 578, 600, 600, 632, 632, 672, 672, 683, 683, 898, 898, 900, 900, 960, 960, 979, 979, 1038, 1038, 1078, 1078, 1196, 1196, 1219, 1219], "q = (1/2, 1/2, 1/2)": [79, 79, 79, 79, 97, 97, 97, 97, 147, 147, 147, 147, 169, 169, 169, 169, 212, 212, 212, 212, 243, 243, 243, 243, 264, 264, 264, 264, 317, 317, 317, 317, 384, 384, 384, 384, 406, 406, 406, 406, 499, 499, 499, 499, 574, 574, 574, 574, 622, 622, 622, 622, 675, 675, 675, 675, 900, 900, 900, 900, 970, 970, 970, 970, 1054, 1054, 1054, 1054, 1208, 1208, 1208, 1208], "q = (1/2, 1/2, 0)": [86, 86, 86, 86, 108, 108, 108, 108, 126, 126, 126, 126, 178, 178, 178, 178, 209, 209, 209, 209, 239, 239, 239, 239, 268, 268, 268, 268, 321, 321, 321, 321, 385, 385, 385, 385, 401, 401, 401, 401, 505, 505, 505, 505, 571, 571, 571, 571, 619, 619, 619, 619, 678, 678, 678, 678, 900, 900, 900, 900, 969, 969, 969, 969, 1054, 1054, 1054, 1054, 1210, 1210, 1210, 1210]}, "dispersion_cm-1": {"(ζ, 0, 0)": {"ζ = 0": [0, 0, 0, 61, 67, 68, 72, 108, 115, 119, 133, 136, 145, 152, 157, 164, 165, 167, 197, 210, 211, 225, 232, 248, 253, 257, 273, 280, 284, 305, 309, 331, 377, 386, 418, 427, 440, 441, 442, 452, 454, 458, 460, 477, 562, 563, 574, 575, 580, 580, 583, 600, 671, 695, 716, 730, 898, 899, 904, 905, 907, 913, 968, 988, 1009, 1012, 1038, 1042, 1203, 1223, 1261, 1265], "ζ = 1/4*": [21, 28, 38, 54, 67, 70, 70, 103, 111, 123, 130, 144, 145, 150, 156, 158, 166, 168, 199, 206, 219, 224, 225, 249, 252, 252, 276, 281, 288, 306, 310, 328, 379, 386, 419, 426, 441, 443, 443, 451, 452, 452, 466, 476, 561, 561, 574, 577, 579, 580, 586, 598, 676, 693, 718, 727, 898, 899, 904, 905, 908, 912, 970, 984, 1010, 1012, 1038, 1041, 1206, 1220, 1262, 1265], "ζ = 1/2": [39, 39, 50, 50, 72, 72, 74, 74, 121, 121, 139, 139, 147, 147, 153, 153, 167, 167, 207, 207, 213, 213, 240, 240, 250, 250, 280, 280, 298, 298, 320, 320, 383, 383, 423, 423, 445, 445, 447, 447, 448, 448, 472, 472, 560, 560, 576, 576, 579, 579, 592, 592, 685, 685, 722, 722, 899, 899, 904, 904, 910, 910, 976, 976, 1011, 1011, 1039, 1039, 1214, 1214, 1263, 1263]}, "(0, ζ, 0)": {"ζ = 0": [0, 0, 0, 61, 67, 68, 72, 115, 119, 126, 133, 136, 145, 147, 152, 164, 165, 167, 197, 210, 211, 225, 240, 243, 253, 257, 273, 280, 305, 309, 327, 331, 377, 386, 405, 418, 440, 441, 442, 442, 452, 458, 477, 515, 562, 562, 574, 575, 580, 583, 585, 600, 671, 693, 695, 730, 898, 899, 905, 907, 913, 956, 968, 1009, 1012, 1038, 1042, 1081, 1195, 1203, 1223, 1261], "ζ = 1/4*": [39, 56, 64, 102, 102, 106, 107, 112, 115, 136, 144, 151, 156, 167, 168, 172, 176, 177, 196, 197, 212, 228, 233, 240, 263, 267, 272, 273, 313, 318, 324, 326, 383, 387, 387, 411, 413, 421, 421, 421, 468, 490, 500, 519, 562, 568, 568, 581, 590, 596, 602, 613, 669, 685, 686, 716, 898, 899, 902, 903, 933, 963, 971, 999, 1019, 1043, 1057, 1082, 1195, 1200, 1215, 1246], "ζ = 1/2": [68, 68, 98, 98, 110, 110, 111, 111, 123, 123, 134, 134, 173, 173, 189, 189, 190, 190, 222, 222, 231, 231, 244, 244, 260, 260, 278, 278, 319, 319, 322, 322, 383, 383, 385, 385, 402, 402, 403, 403, 499, 499, 514, 514, 566, 566, 578, 578, 600, 600, 632, 632, 672, 672, 683, 683, 898, 898, 900, 900, 960, 960, 979, 979, 1038, 1038, 1078, 1078, 1196, 1196, 1219, 1219]}, "(0, 0, ζ)": {"ζ = 0": [0, 0, 0, 61, 67, 68, 72, 108, 115, 119, 133, 145, 147, 148, 152, 164, 167, 171, 197, 210, 211, 225, 232, 243, 253, 257, 280, 284, 304, 305, 309, 331, 385, 386, 405, 418, 440, 441, 442, 443, 452, 458, 460, 477, 562, 562, 574, 580, 580, 583, 600, 602, 671, 693, 695, 730, 899, 904, 905, 907, 913, 956, 968, 1009, 1010, 1036, 1038, 1042, 1195, 1203, 1223, 1268], "ζ = 1/4*": [29, 29, 41, 62, 65, 68, 83, 112, 115, 117, 135, 137, 140, 142, 145, 152, 171, 183, 190, 206, 211, 215, 239, 254, 254, 266, 277, 289, 299, 301, 310, 327, 387, 394, 399, 421, 435, 437, 443, 448, 450, 458, 459, 474, 563, 571, 577, 577, 580, 582, 598, 598, 674, 689, 701, 726, 905, 905, 906, 909, 913, 954, 967, 999, 1013, 1029, 1040, 1046, 1199, 1203, 1226, 1259], "ζ = 1/2": [52, 52, 54, 54, 65, 65, 98, 98, 123, 123, 132, 132, 135, 135, 138, 138, 179, 179, 201, 201, 210, 210, 246, 246, 268, 268, 286, 286, 296, 296, 317, 317, 392, 392, 410, 410, 431, 431, 446, 446, 456, 456, 463, 463, 569, 569, 578, 578, 586, 586, 591, 591, 681, 681, 715, 715, 905, 905, 909, 909, 931, 931, 982, 982, 1021, 1021, 1045, 1045, 1202, 1202, 1240, 1240]}}, "density_of_states": {"bin_width_cm-1": 100, "percent_of_modes": [8, 17, 14, 10, 11, 10, 7, 1, 1, 10, 6, 0, 5]}, "mean_frequency_cm-1": 486, "mean_frequency_by_element_cm-1": {"As": 223, "P": 630, "O": 516}, "debye_temperature_of_the_mean_frequency_K": 933, "widest_gap_cm-1": 168, "branch_groups": [{"branches": 32, "range_cm-1": [0, 331], "kinetic_energy_percent": {"O": 59, "As": 30, "P": 10}}, {"branches": 12, "range_cm-1": [377, 520], "kinetic_energy_percent": {"O": 75, "P": 16}}, {"branches": 8, "range_cm-1": [560, 638], "kinetic_energy_percent": {"O": 71, "P": 19, "As": 10}}, {"branches": 4, "range_cm-1": [668, 730], "kinetic_energy_percent": {"O": 70, "P": 22}}, {"branches": 12, "range_cm-1": [898, 1082], "kinetic_energy_percent": {"O": 76, "P": 23}}, {"branches": 4, "range_cm-1": [1195, 1268], "kinetic_energy_percent": {"O": 59, "P": 41}}], "zero_point_energy_meV_per_atom": 90.5, "vibrational_free_energy_meV_per_atom": {"50 K": 90, "100 K": 89, "200 K": 80, "298 K": 66, "600 K": -10, "1000 K": -162}, "vibrational_entropy_J_per_K_mol_atoms": {"50 K": 1.4, "100 K": 4.7, "200 K": 11.3, "298 K": 17.1, "600 K": 30.5, "1000 K": 42.1}, "isochoric_heat_capacity_J_per_K_mol_atoms": {"50 K": 2.8, "100 K": 6.9, "200 K": 12.6, "298 K": 16.3, "600 K": 21.6, "1000 K": 23.5}, "isochoric_specific_heat_at_298_K_J_per_g_K": 0.575, "mean_on_site_force_constant_N_per_m": {"As": 358, "P": 978, "O": 355}, "rms_displacement_along_one_axis_at_298_K_Å": {"As": 0.094, "P": 0.086, "O": 0.108}, "rms_displacement_along_one_axis_at_0_K_Å": {"As": 0.041, "P": 0.042, "O": 0.06}, "rms_displacement_by_axis_at_298_K_Å": {"As": {"a": 0.095, "b": 0.092, "c": 0.096}, "P": {"a": 0.089, "b": 0.078, "c": 0.091}, "O": {"a": 0.109, "b": 0.105, "c": 0.111}}}, "structure": {"cell": {"a": 8.301, "b": 5.04, "c": 7.108}, "sites": [["As", "4c", 0.2494, 0.25, 0.1998], ["P", "4c", 0.0782, 0.25, 0.819], ["O", "4c", 0.2333, 0.25, 0.9457], ["O", "4c", 0.4208, 0.25, 0.5827], ["O", "8d", 0.0971, 0.0043, 0.6863]], "relaxed_in": "r²SCAN+rVV10", "starting_structure": "a measured one from the Crystallography Open Database"}, "ground_state": {"method": "r²SCAN+rVV10", "program": "our DFT code", "energy_above_hull_meV_per_atom": 0, "magnetic_order": "none"}, "notes_on_the_results": {"notes": ["The zone's boundary is listed only where a wave doubles the cell. The softest mode there has 51% of its kinetic energy on As, 32% on O and 16% on P, and moves the atoms mostly along b.", "The remaining notes are on the crystal's structure and ground state.", "An estimate puts this formula's other structure higher. It rests on a stored DFT result in VASP's r²SCAN+D4, shifted by a fit to the scale of our DFT code's r²SCAN+rVV10. Only the shift depends on a structure that a learned potential relaxed."]}, "run_times": {"this_property": ["Our DFT code, r²SCAN+rVV10 single point (24 atoms, 64 k-points): 24 s on 4 vCPUs (AMD EPYC).", "Our DFT code, r²SCAN+rVV10 single point, 129 runs: from 7 s (24 atoms, 64 k-points) to 59 s (96 atoms, 16 k-points) on 16 vCPUs (AMD EPYC), summing to 60 min.", "Our DFT code, r²SCAN DFPT permittivity and Born charges with their ground state (24 atoms, 36 k-points, further k-points of its own for the field's response): 15 s on 16 vCPUs (AMD EPYC).", "phonopy, phonon spectrum and thermal properties from given force constants (24 atoms): 5 s on 4 vCPUs (AMD EPYC).", "phonopy, phonon density of states from given force constants (24 atoms): 3 s on 4 vCPUs (AMD EPYC).", "phonopy, phonon dispersion from given force constants (24 atoms): 2 s on 4 vCPUs (AMD EPYC).", "Together these used 16 vCPU-hours."]}}